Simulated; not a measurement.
{"formula": "Mn4CuZnN2", "space_group": "Amm2", "property": "plasma frequency and Fermi velocity", "method": {"name": "r²SCAN", "program": "The DFT code and BoltzTraP2 26.3.1", "known_error": "In our tests on 28 metals, its plasma frequencies missed the measured ones by 13% in the median and were mostly too high, most of all in the magnets Fe and FeSn, at 1.7 and 2.6 times the measured."}, "notes": ["BoltzTraP2 interpolated the bands from 483 irreducible k-points. The sums over the Fermi surface are at 300 K, without spin–orbit coupling. The plasma frequency is Drude's, unscreened. All electrons are taken to have one mean free path λ, which isn't calculated. Correlations that make electrons heavier are left out.", "These are the figures of the magnetic order that is given, and can change much with that order.", "The remaining notes are on the crystal's structure and ground state.", "r²SCAN can give a metal moments that are too large, or that the real one lacks, and can choose the wrong order.", "r²SCAN's large moments on Mn made several metals' volumes over 5% too large in our tests."], "structure": {"cell": {"a": 13.018, "b": 2.958, "c": 4.808}, "sites": [["Mn", "4c", 0.1577, 0, 0], ["Mn", "4c", 0.336, 0, 0.3287], ["Cu", "2a", 0, 0, 0.3413], ["Zn", "2b", 0.5, 0, 0.9829], ["N", "4c", 0.2477, 0, 0.6617]], "relaxed_in": "r²SCAN", "starting_structure": "a calculated one from the Open Quantum Materials Database"}, "values": {"plasma_frequency_eV": 2.78, "rms_fermi_velocity_1e5_m_per_s": 3.52, "resistivity_times_mean_free_path_1e-16_ohm_m2": 24.9, "lowest_plasma_frequency_eV": 1.35, "highest_plasma_frequency_eV": 3.91, "resistivity_times_mean_free_path_along_best_axis_1e-16_ohm_m2": 13.2, "resistivity_times_mean_free_path_along_worst_axis_1e-16_ohm_m2": 85.8}, "ground_state": {"method": "r²SCAN", "program": "dft", "energy_above_hull_meV_per_atom": 71, "magnetic_order": "antiferromagnetic"}, "notes_on_the_results": {"notes": ["The plasma frequency is 3.91 eV along b, 2.47 along c and 1.35 along a, with a root mean square of 2.78. On their own k-mesh, these sums have 0.28 states per eV and atom at the Fermi level.", "The resistivity times λ is 13.2 × 10⁻¹⁶ Ω m² along b, 30.1 along c and 85.8 along a, with a harmonic mean of 24.9.", "The remaining notes are on the crystal's structure and ground state.", "The crystal's relaxation began in space group P-6m2 with 8 atoms in the primitive cell, and didn't keep that symmetry."]}, "run_times": {"this_property": ["r²SCAN single point with band energies, 5 runs (16 atoms, 468 k-points, spin-polarised): from 22 s (bands at 82 k-points) to 3.1 min (bands at 320 k-points) on 16 vCPUs, summing to 9.9 min.", "BoltzTraP2, band interpolation and Boltzmann transport, 3 runs (16 atoms, 12 bands): from 5 s (82 irreducible k-points) to 7 s (483 irreducible k-points) on 4 vCPUs (AMD EPYC), summing to 17 s.", "Together these used 2.7 vCPU-hours."]}}